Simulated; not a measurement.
{"material": "amorphous Si₆₀C₄₀ at 2.417 g/cm³", "nominal_atomic_percent": {"C": 40.0, "Si": 60.0}, "how_its_cells_were_made": "Learned potentials (NEPs) cooled 6 melts of about 100 atoms (starting temperature 3200 to 3600 K) at 7.2 to 500 K/ps, at the stated density. Of several coolings of each, the amorphous one of lowest energy was annealed by the learned potential PET-MAD. The amorphous ones were 1 from NEP89 and 5 from the NEP fitted to PBEsol. VASP, in r²SCAN+rVV10 without spin, then relaxed each glass's atoms at 0 K. Springs hindered gas molecules from forming while it was hot. The density is an input. So fast a quench leaves far more dangling bonds than a real film has, and the composition may really crystallise or unmix.", "cells": 6, "density": {"method": "It's an input.", "g_per_cm3": 2.42}, "pressure": {"method": "The static pressure at that density, in r²SCAN+rVV10 by our DFT code.", "known_error": "It was within 1.5 GPa of VASP's in 19 films. It depends on the quench, and isn't a prediction of a deposited film's stress.", "gpa": -7.6}, "thermal_conductivity": {"method": "Calculated by the harmonic theory of Allen and Feldman, in r²SCAN+rVV10 without spin, by our plane-wave PAW DFT code. That relaxed each cell's atoms again at its volume, to 0.003 eV/Å, and found its force constants by perturbation theory, at 500 eV and the k-point (¼, ¼, ¼). They were interpolated to 4×4×4 wavevectors, with the long-ranged forces of the Born charges. Those forces are left out in cells 1 and 4, where the filled and empty levels at that k-point, which may be a defect's, lie within 0.5 eV, and the levels there are smeared by 0.05 eV. A mode's diffusivity sums its couplings to the others by the heat flux, and we gave that sum's delta function a Gaussian's standard deviation of 1.4 to 1.5 meV, which is four spacings of the lower half of the modes. The modes have Bose–Einstein statistics, and the structure is frozen at every temperature. Anharmonicity, the long free paths of sound waves, any electrons' heat and a film's interfaces are left out.", "known_error": "It failed its check, and can read far too low. For 17 films of silicon nitride, silicon and carbon at room temperature, it gave a median 0.7 of the measured value, and 0.4 to 1.0 for eight in ten. It told them apart no better than one constant does. Hydrogenated silicon came out at a third of the measured value, and a bulk diamond-like carbon at under a tenth. Three carbon films read 0.8 to 1.5 at room temperature, and 0.4 to 0.9 at 100 K.", "numerical_tests": "In tests on ten networks' cells, more k-points moved the value at 300 K by 1% or less, and the Born charges' forces by up to 3%. Twice the atoms raised silicon's by 11%. VASP's force constants, with our own sum, agreed within about 1% in one cell.", "cautions": ["Some of these results are doubtful; see the notes after them."], "at_300_k_w_per_m_k": 0.912, "its_standard_error_over_the_cells": 0.01, "by_cell_at_300_k_w_per_m_k": {"1": 0.913, "2": 0.889, "3": 0.88, "4": 0.982, "5": 0.907, "6": 0.901}, "thermal_diffusivity_at_300_k_mm2_per_s": 0.496, "by_temperature_w_per_m_k": {"100 K": 0.419, "150 K": 0.626, "200 K": 0.763, "250 K": 0.852, "300 K": 0.912, "400 K": 0.984, "500 K": 1.02, "600 K": 1.04}, "notes_on_the_results": {"cautions": ["In cell 4, halving or doubling the Gaussian changes the value at 300 K by 12%.", "In every cell, halving or doubling the Gaussian changes the value at 100 K by 13 to 23%."]}}, "minimum_thermal_conductivity": {"method": "Cahill and Pohl's formula, for comparison, with the speeds of sound from Voigt's averages of VASP's r²SCAN+rVV10 elastic constants. For those a learned potential proposed how the ions follow a strain.", "known_error": "For 17 films, the value at 300 K was a median 0.75 of the measured one, and 0.55 to 1.5 for eight in ten. It told them apart no better than one constant does.", "longitudinal_and_transverse_speeds_km_per_s": [8.7, 5.52], "at_300_k_w_per_m_k": 1.3, "at_high_temperature_w_per_m_k": 1.8}, "thermodynamics": {"method": "Our harmonic sums over the same r²SCAN+rVV10 modes of our DFT code, at constant volume.", "known_error": "They weren't checked against measurements. They leave out anharmonicity, expansion, the glass transition and the configurational entropy.", "heat_capacity_j_per_g_k": {"100 K": 0.209, "150 K": 0.387, "200 K": 0.54, "250 K": 0.664, "300 K": 0.76, "400 K": 0.891, "500 K": 0.969, "600 K": 1.02}, "vibrational_entropy_at_300_k_j_per_k_and_mole_of_atoms": 13.2, "zero_point_energy_mev_per_atom": 88.0}, "vibrations": {"method": "Our sums over the same harmonic r²SCAN+rVV10 modes and Allen–Feldman diffusivities of our DFT code, with the cells pooled. A participation ratio is 1 where all atoms share a mode's energy equally.", "known_error": "They weren't checked against measurements. In four cells of various glasses, VASP's wavenumbers agreed within about 5 cm⁻¹ (root mean square). So small a cell describes the lowest band poorly, and overstates a localised mode's participation ratio.", "columns": ["per cent of the modes", "their mean diffusivity in mm²/s", "per cent of the conductivity at 300 K", "their mean participation ratio at Γ", "per cent of the infrared intensity at Γ, by the Born charges of cells 2, 3, 5 and 6"], "by_wavenumber_per_cm": {"0 to 100": [1.3, 2.688, 10.9, 0.07, 0.3], "100 to 200": [9.6, 0.909, 25.5, 0.33, 1.1], "200 to 300": [17.3, 0.595, 27.8, 0.42, 2.2], "300 to 400": [16.9, 0.516, 21.3, 0.43, 2.7], "400 to 500": [12.9, 0.324, 8.9, 0.38, 3.4], "500 to 600": [10.7, 0.135, 2.6, 0.23, 9.0], "600 to 700": [10.6, 0.083, 1.3, 0.14, 23.5], "700 to 800": [10.7, 0.105, 1.3, 0.14, 34.6], "800 to 900": [6.9, 0.083, 0.5, 0.1, 17.0], "900 to 1000": [2.1, 0.021, 0.0, 0.03, 4.5], "1000 to 1100": [0.7, 0.01, 0.0, 0.02, 1.3], "1100 to 1200": [0.1, 0.008, 0.0, 0.01, 0.5], "1300 to 1400": [0.1, 0.0, 0.0, 0.02, 0.0], "1400 to 1500": [0.1, 0.0, 0.0, 0.02, 0.0]}}, "dielectric_response": {"method": "Perturbation theory in r²SCAN+rVV10 by our DFT code, on a shifted 2×2×2 mesh, with the ions' part from the harmonic modes at Γ. One soft mode can dominate that part in a cell, so these are medians over cells 2, 3, 5 and 6.", "known_error": "These weren't checked against measurements, and defect levels in a quenched cell's gap can inflate them. In 16 cells the electronic constant was a median 7% above that of a method in VASP, and the static one 11%.", "electronic_dielectric_constant": 11.7, "static_dielectric_constant": 17.5, "mean_born_charges_e": {"C": -2.93, "Si": 1.95}}, "notes_on_the_results": {"remarks": ["The cells that count have small voids, as 2% of their volume lies over 2.5 Å from any atom."]}, "run_times": ["r²SCAN+rVV10 relaxation, perturbation theory and Allen–Feldman sums in our DFT code, 2 runs (100 atoms): 510 to 570 s each on 16 vCPUs (AMD EPYC).", "r²SCAN+rVV10 relaxation, perturbation theory with a field and Allen–Feldman sums in our DFT code, 4 runs (100 atoms): 639 to 796 s each on 16 vCPUs (AMD EPYC)."]}